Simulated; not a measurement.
{"formula": "Ca2NiIrO6", "space_group": "C2/m", "property": "magnetic ground state among collinear orders", "method": {"name": "r²SCAN+U (U = 2.4 eV on Ni)", "program": "dft", "known_error": "On oxides and halides with a U in our tests, it told rightly whether a magnet has a net moment or is an antiferromagnet in 158 of 184, missed measured ordered moments by 0.3 μB on average, and gave an order to 10 of 11 that really have none. Its competing phases and elements may have used any of our builds. Put on one zero, their energies agreed within 0.13 meV per atom in nine of ten, but about one magnetic run in fifty ended in another state."}, "notes": ["The moments are spins alone, and a site's is that within a sphere whose radius is about 0.4 of its atom's shortest bond. That holds only a third to three quarters of a 4d or 5d ion's spin.", "A label such as O1 counts that element's sites, in the structure's order.", "The values with spin–orbit coupling rest on a further run, with no atom moved and the spins started along c. All the others leave it out.", "With spin–orbit coupling a gap in r²SCAN+U is usually too narrow, so it needn't be nearer the real one than the gap without.", "The magnetic orders were compared without spin–orbit coupling, which is strong on Ir, and can change which is lowest."], "caution": "Some of these results are doubtful; see the notes after them.", "values": {"magnetic_order": "antiferromagnetic", "kind_of_order_is_decided_in_this_method": true, "net_moment_μB_per_formula_unit": 0.0, "site_moments_μB": {"Ni": [1.67, -1.67], "Ir": [1.12, -1.12], "O1": [0.18, -0.18], "O2": [0.2, -0.2, 0.15, -0.15]}, "with_spin_orbit": {"sizes_of_spin_moments_μB": {"Ni": 1.66, "Ir": 1.05, "O": 0.16}}, "without_it_on_the_same_k_points": {"sizes_of_spin_moments_μB": {"Ni": 1.67, "Ir": 1.12, "O": 0.17}}, "list_of_orders": [{"order": "spins opposed in half of the Ir–Ni pairs at 3.84 Å, half at 3.87 Å, 2/3 of the Ni–Ni pairs at 5.44 Å and half at 5.46 Å", "energy_meV_per_magnetic_atom": -36}, {"order": "spins opposed in all of the Ir–Ni pairs at 3.84 Å, half at 3.87 Å, 2/3 of the Ni–Ni pairs at 5.44 Å and half at 5.46 Å", "energy_meV_per_magnetic_atom": -33}, {"order": "the ground state's order (spins opposed in half of the Ir–Ni pairs at 3.84 Å, half at 3.87 Å, none of the Ni–Ni pairs at 5.44 Å and all at 5.46 Å)", "energy_meV_per_magnetic_atom": -32}, {"order": "Ir opposed to Ni (spins opposed in all of the Ir–Ni pairs at 3.84 Å, all at 3.87 Å, none of the Ni–Ni pairs at 5.44 Å and none at 5.46 Å)", "energy_meV_per_magnetic_atom": -19.1}, {"order": "parallel spins", "energy_meV_per_magnetic_atom": 0}]}, "structure": {"cell": {"a": 9.39, "b": 5.426, "c": 5.494, "beta": 125.26}, "sites": [["Ca", "4i", 0.2498, 0, 0.7338], ["Ni", "2a", 0, 0, 0], ["Ir", "2d", 0, 0.5, 0.5], ["O", "4i", 0.2593, 0, 0.1606], ["O", "8j", 0.0548, 0.254, 0.3132]], "relaxed_in": "r²SCAN+U (U = 2.4 eV on Ni)", "starting_structure": "a calculated one from the Alexandria database"}, "ground_state": {"method": "r²SCAN+U", "program": "dft", "energy_above_hull_meV_per_atom": 26}, "notes_on_the_results": {"notes": ["By their coarse meshes of k-points, the list's energies can be several meV off.", "The crystal lies 26 meV per atom above another structure of this formula, one from the Materials Project in space group P2_1/c.", "Spins are opposed in half of the Ir–Ni pairs at 3.83 Å and in half at 3.86 Å. The spins form (001) layers 2.2 Å apart, two up and two down. The pairs that O bridges at over 140° are Ir–O–Ni at 3.83 Å (148°) and 3.86 Å (155°), half opposed.", "This is the lowest state found from 11 collinear starts. The list's distances and energies, per Ni or Ir atom, are from rougher runs with fewer k-points, on the structure relaxed from parallel spins. With the two compared states relaxed and with the full k-points, this state lies 40 meV per Ni or Ir atom below parallel spins. The order that is lowest in the list has no final run to set against this one, so the pattern of the opposed spins is in doubt. The list leaves out further states, from −28 up.", "In its magnetic order, a distortion shifts atoms by up to 0.03 Å, which is averaged out in the structure that is given. Before that averaging, Ni has 6 O (2 at 2.02, 3 at 2.03 and 1 at 2.08 Å).", "The crystal has moments on Ir, which has no U, and in our tests on such compounds the gap in r²SCAN+U was typically a third of HSE06's."]}}